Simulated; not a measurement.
{"formula": "Ca3P6O6N8", "space_group": "P-3", "property": "large polarons", "method": {"name": "r²SCAN, by Fröhlich's model and Feynman's solution of it, from the band masses, the Born charges and the vibrations at Γ", "program": "dft", "known_error": "In our tests on six simple semiconductors and halides, the electrons' coupling lay within 20% of the value that follows from measurements in five (listed by Devreese, arXiv:cond-mat/0004497) and was half of it in CuCl (whose measured phonon we took from memory), and holes, edges of d or f bands and compounds of Pb, Bi or Po weren't tested."}, "notes": ["Masses are in electron masses, at the polar phonons' energy from each band edge, and α is the Fröhlich coupling. The model leaves out short-range forces, which can trap a carrier whatever its α.", "The remaining notes are on the crystal's structure and ground state.", "The gap in r²SCAN is typically 20 to 30% too narrow, by our tests."], "values": {"electron_frohlich_coupling": 4.48, "electron_polaron_binding_meV": 220, "electron_polaron_mass_m_e": 2.8, "hole_frohlich_coupling": 6.38, "hole_polaron_binding_meV": null, "hole_polaron_mass_m_e": null, "mean_longitudinal_polar_phonon_meV": 46}, "structure": {"cell": {"a": 7.224, "c": 5.834}, "sites": [["Ca", "1a", 0, 0, 0], ["Ca", "2d", "1/3", "2/3", 0.1184], ["P", "6g", 0.1779, 0.3966, 0.6172], ["O", "6g", 0.0748, 0.3605, 0.8532], ["N", "2d", "1/3", "2/3", 0.5878], ["N", "6g", 0.0334, 0.3338, 0.3896]], "relaxed_in": "r²SCAN", "starting_structure": "a guess, made by putting other elements into another crystal's structure, and relaxing or resizing it with learned potentials"}, "ground_state": {"method": "r²SCAN", "program": "dft", "energy_above_hull_meV_per_atom": 4, "magnetic_order": "none"}, "notes_on_the_results": {"notes": ["ε∞ is 3.56 and ε₀ is 29.3, and 1/ε∞ − 1/ε₀, as a mean over directions, is 0.244. The longitudinal polar modes that screen most lie between 14 and 157 meV. One mean stands for them only roughly.", "Electrons, at Γ: the conductivity mass is 0.92, and α uses ⟨√m⟩² = 0.93. Summed over the polar modes, α is 4.48, and with a mean phonon of 46 meV the length √(ħ/2mω) is 9.5 Å. The polaron is bound by 220 meV, and its mass is 2.8.", "Holes, at A: the conductivity mass is 1.5, and α uses ⟨√m⟩² = 1.9. Summed over the polar modes, α is 6.38, and with a mean phonon of 46 meV the length √(ħ/2mω) is 6.5 Å. The polaron is bound by 333 meV, and its mass is 56. With the band's anisotropy, the coupling is taken to add to the polaron's mass as α = 8.26 would in a round band. By direction and band, the masses run from about 1.0 to 18 or more, so one mass stands for them only roughly. The polaron's binding and mass count as no value, since so strongly coupled a carrier may well trap itself and hop, which a large polaron's model doesn't describe. At Γ the valence bands are within 0.05 eV of this edge, which a parabola with that conductivity mass wouldn't be, so the holes' values are rough."]}, "run_times": {"this_property": ["r²SCAN DFPT Γ-point phonons, permittivity and Born charges with their ground state (23 atoms, 4×4×4 k-mesh, further k-points of its own for the field's response): 43 s on 16 vCPUs (AMD EPYC).", "r²SCAN single point with band energies, 2 runs (23 atoms, 4×4×4 k-mesh, bands at 77 k-points): 11 to 13 s each on 16 vCPUs (AMD EPYC).", "r²SCAN single point with band energies, 3 runs (23 atoms, 4×4×4 k-mesh, bands at 7 k-points): 11 to 12 s each on 4 vCPUs (AMD EPYC), summing to 34 s.", "Together these used 20 vCPU-minutes."]}}